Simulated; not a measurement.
{"formula": "Ca3AgZn3", "space_group": "C2/m", "property": "orbital make-up of the electronic states", "method": {"name": "r²SCAN, with Löwdin's projections of the states", "program": "our DFT code", "known_error": "In our tests on 61 crystals, our DFT code and VASP agreed within 0.05 eV on a centre and 1 point on a share nine times in ten, but another choice of orbitals often changes a share by 10 to 60% of itself, and typically moves a centre by 0.1 eV, or by 0.3 for an early metal's d and 0.7 for a metal's p."}, "notes": ["Our DFT code projects the states on free atoms' orbitals, made orthogonal by Löwdin's method, and our own script averages over energy, so counts and shares are approximate.", "A shell's centre is the mean energy of the middle 80% of its filled states, over all its element's atoms, and its marks are the means around their 10% and 90% points. Its count includes its share of the bonds, so a formally empty shell has one too.", "In our tests against measurement (in arXiv:1505.05245 and arXiv:2007.11150), r²SCAN put the d states of Zn and Cd 1.6 to 3.2 eV too high.", "Energies are from the Fermi level, and states are counted down to −12 eV, or −17 for Zn 3d. A shell may have gaps between its marks, so its centre is a mean and needn't be a level. Weight in a distant band can pull a mark far out, and the centre too.", "Densities of states are of both spins, and are converged to about 5%, except beside narrow peaks and in dips. Those at the Fermi level are averaged over about 0.1 eV, so beside a steep edge they take in its tail.", "The empty d shell of Ca is projected on for the shares, and not for the counts.", "The d shell of Ca is wide enough to take in part of the neighbours' states, so its weight at the Fermi level can be too high."], "caution": "Some of these results are doubtful; see the notes after them.", "values": {"filled_shells": {"Ag 4d": {"electrons_per_atom": 9.9, "centre_eV": -5.16, "lower_mark_eV": -6.0, "upper_mark_eV": -4.6}, "Zn 3d": {"electrons_per_atom": 10.0, "centre_eV": -7.39, "lower_mark_eV": -7.7, "upper_mark_eV": -7.1}}, "states_at_the_fermi_level_per_eV_per_atom": 0.67, "mean_states_per_eV_per_atom_in_ranges_from_the_fermi_level": {"−1.5 to 0 eV": 0.45, "−0.3 to 0 eV": 0.62, "0 to 0.3 eV": 0.6, "0 to 1.5 eV": 0.67}, "shares_at_the_fermi_level_percent": {"Ca 3d": 44, "Ag 4d": 1, "the rest": 55}, "states_at_the_fermi_level_per_eV_per_atom_of_its_element": {"Ca 3d": 0.69, "Ag 4d": 0.033, "Zn 3d": 0.006}}, "structure": {"cell": {"a": 10.956, "b": 4.405, "c": 14.998, "beta": 109.3}, "sites": [["Ca", "4i", 0.0351, 0, 0.3842], ["Ca", "4i", 0.1087, 0, 0.9225], ["Ca", "4i", 0.2519, 0, 0.2328], ["Ag", "4i", 0.256, 0, 0.6032], ["Zn", "4i", 0.3741, 0, 0.4599], ["Zn", "4i", 0.4038, 0, 0.9227], ["Zn", "4i", 0.4532, 0, 0.7682]], "relaxed_in": "r²SCAN", "starting_structure": "a calculated one from the Alexandria database"}, "ground_state": {"method": "r²SCAN", "program": "our DFT code", "energy_above_hull_meV_per_atom": 31, "magnetic_order": "none"}, "notes_on_the_results": {"notes": ["Within 1.5 eV of the Fermi level the density of states, per eV and atom and averaged over about 0.1 eV, is highest (0.82) at +0.60 eV. Within 1.5 eV of the Fermi level it is lowest (0.30) at −1.20 eV.", "The rest of the states lies in shells that aren't named, such as most elements' outer s, or in no orbital, as between the atoms. At the Fermi level it is so large that the named shells are a poor description. Most metals' empty p shells aren't projected on, so their neighbours' counts and shares take in part of that weight."]}, "run_times": {"this_property": ["Our DFT code, r²SCAN single point with density of states, 2 runs (14 atoms, 9×9×9 k-mesh, 16×16×16 k-mesh for the density of states): 3.8 min each on 16 vCPUs (AMD EPYC).", "Of these, the runs added for the analysis of the shells (methods run: r²SCAN) used 60 vCPU-minutes.", "Of these, the runs added for the analysis of the Fermi level (methods run: r²SCAN) used 60 vCPU-minutes.", "A calculation may also rest on runs that weren't added for it."]}}